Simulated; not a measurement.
{"formula": "Na5Li3Br8", "space_group": "R-3m", "property": "relaxed structure and formation energy", "method": {"name": "r²SCAN", "program": "dft", "known_error": "On oxides and halides in our tests, it missed measured formation enthalpies by 0.07 eV per atom and volumes by 1% on average. Its competing phases and elements may have used any of our builds. Put on one zero, their energies agreed within 0.13 meV per atom in nine of ten, but about one magnetic run in fifty ended in another state."}, "notes": ["A learned potential took the relaxation's first steps, and DFT finished it. No distortion of lower symmetry was looked for, except any that an order of spins or orbitals brings, so the crystal may be unstable against one.", "The hull is built from a list of measured and predicted phases of these elements, in the same method. Most of those were relaxed by a learned potential and then loosely by DFT, which in a few left the potential's cell as it was.", "A label such as Na1 counts that element's sites, in the structure's order.", "The formation energy is relative to bcc Na, bcc Li and solid Br₂.", "Our list of phases has no other structure of this formula, so none was compared.", "The gap of a halide in r²SCAN is typically 25 to 35% too narrow, by our tests."], "values": {"formation_energy_eV_per_atom": -1.768, "energy_above_hull_meV_per_atom": 15, "cohesive_energy_eV_per_atom": 3.07, "band_gap_eV": 5.2, "gap_is_direct": true, "least_direct_gap_eV": 5.2, "density_g_per_cm3": 3.33, "volume_Å3_per_atom": 24.18, "magnetic_order": "none", "dimensions_of_bonding": 3, "is_polar": false, "nearest_neighbours_Å": {"Li–Br": 2.82, "Na–Br": 2.89}, "neighbours": {"Na1": "6 Br at 2.89 Å [NaBr₆ octahedron]", "Na2": "6 Br at 2.89 Å [NaBr₆ octahedron, angles 87 to 93°]", "Na3": "6 Br (2 at 2.96 and 4 at 2.97 Å) [NaBr₆ octahedron]", "Li": "6 Br at 2.82 Å [LiBr₆ octahedron]", "Br1": "3 Li at 2.82 Å and 3 Na at 2.96 Å", "Br2": "2 Li at 2.82 Å and 4 Na (2 at 2.89 and 2 at 2.97 Å)"}, "lowest_mixture_of_other_formulas": [{"formula": "NaBr", "space_group": "Fm-3m", "share_of_atoms": 0.625, "formation_energy_eV_per_atom": -1.807, "structure_is_from": "the Materials Project"}, {"formula": "LiBr", "space_group": "P6_3mc", "share_of_atoms": 0.375, "formation_energy_eV_per_atom": -1.743, "structure_is_from": "the Materials Project"}], "energy_above_that_mixture_meV_per_atom": 15}, "structure": {"cell": {"a": 8.166, "c": 20.096}, "sites": [["Na", "3a", 0, 0, 0], ["Na", "3b", 0, 0, 0.5], ["Na", "9d", 0.5, 0, 0.5], ["Li", "9e", 0.5, 0, 0], ["Br", "6c", 0, 0, 0.2559], ["Br", "18h", 0.1624, 0.8376, 0.5876]], "relaxed_in": "r²SCAN", "before_relaxation": {"source": "a calculated one from the Alexandria database", "space_group": "R-3m", "cell": {"a": 8.249, "c": 20.315}, "sites": [["Na", "3a", 0, 0, 0], ["Na", "3b", 0, 0, 0.5], ["Na", "9d", 0.5, 0, 0.5], ["Li", "9e", 0.5, 0, 0], ["Br", "6c", 0, 0, 0.2565], ["Br", "18h", 0.162, 0.838, 0.588]]}}, "notes_on_the_results": {"notes": ["Through their 6 Br, Na1 and Na2 each share edges with 6 Na and 6 Li, and corners with 6 Na (Na–Br–Na 176°). Through its 6 Br, Na3 shares edges with 8 Na and 4 Li, and corners with 6 Li. Through its 6 Br, Li shares edges with 8 Na and 4 Li, and corners with 6 Na.", "The LiBr in the mixture lies 7 meV per atom below its usual form, which is in space group Fm-3m (COD 9008664).", "The relaxed crystal is itself among the listed phases, one from Alexandria.", "No moments survive from a start with parallel spins.", "The band gap is direct, at Γ."]}, "run_times": {"relaxation_and_ground_state": ["The learned potential PET-MAD, first guess at the structure, which DFT may not use (16 atoms): 9 s on 4 vCPUs (AMD EPYC).", "r²SCAN single point, 2 runs (16 atoms): 13 s (3×3×3 k-mesh, spin-polarised) and 25 s (5×5×5 k-mesh) on 4 vCPUs (Intel Xeon).", "r²SCAN relaxation (16 atoms, 3×3×3 k-mesh, 4 steps): 17 s on 4 vCPUs (Intel Xeon).", "r²SCAN single point with band energies (16 atoms, 3×3×3 k-mesh, bands at 35 k-points): 5 s on 16 vCPUs (AMD EPYC).", "r²SCAN single point with band energies (16 atoms, 3×3×3 k-mesh, bands at 3 k-points): 13 s on 4 vCPUs (Intel Xeon).", "Together these used 6.5 vCPU-minutes."]}}